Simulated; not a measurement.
{"formula": "Mn6RuIr", "space_group": "P4/m", "property": "magnetic ground state among collinear orders", "method": {"name": "r²SCAN", "program": "dft", "known_error": "On metals of V to Ni other than oxides and halides in our tests, it told rightly whether a magnet has a net moment or is an antiferromagnet in 82 of 96, made strong magnets' net moments 14% too large on average, and gave moments to 13 of 22 that have no magnetic order. Its competing phases and elements may have used any of our builds. Put on one zero, their energies agreed within 0.13 meV per atom in nine of ten, but about one magnetic run in fifty ended in another state."}, "notes": ["The moments are spins alone, and a site's is that within a sphere whose radius is about 0.4 of its atom's shortest bond.", "A label such as Mn1 counts that element's sites, in the structure's order.", "The values with spin–orbit coupling rest on a further run, with no atom moved and the spins started along c. All the others leave it out.", "Plain r²SCAN's moments in the antiferromagnetic metals that we tested were about right where the measured ones are large, but 1 to 2 μB too high where those are about 2 μB or less. Plain r²SCAN also gives moments, small or large, to many metals that have no magnetic order.", "r²SCAN's large moments on Mn made several metals' volumes over 5% too large in our tests."], "caution": "Some of these results are doubtful; see the notes after them.", "values": {"magnetic_order": "antiferromagnetic", "kind_of_order_is_decided_in_this_method": false, "net_moment_μB_per_formula_unit": 0.0, "site_moments_μB": {"Mn1": [3.61, -3.61], "Mn2": [3.63, -3.63]}, "with_spin_orbit": {"sizes_of_spin_moments_μB": {"Mn": 3.62}}, "without_it_on_the_same_k_points": {"sizes_of_spin_moments_μB": {"Mn": 3.63}}, "list_of_orders": [{"order": "the ground state's order (spins opposed in all of the Mn2–Mn2 pairs at 2.67 Å, half of the Mn1–Mn2 pairs at 2.71 Å and none of the Mn1–Mn1 pairs at 3.89 Å)", "energy_meV_per_magnetic_atom": -435}, {"order": "spins opposed in none of the Mn2–Mn2 pairs at 2.67 Å, all of the Mn1–Mn2 pairs at 2.71 Å and none of the Mn1–Mn1 pairs at 3.89 Å", "energy_meV_per_magnetic_atom": -421}, {"order": "spins opposed in all of the Mn2–Mn2 pairs at 2.67 Å, half of the Mn1–Mn2 pairs at 2.71 Å and all of the Mn1–Mn1 pairs at 3.89 Å", "energy_meV_per_magnetic_atom": -341}, {"order": "parallel spins", "energy_meV_per_magnetic_atom": 0}]}, "structure": {"cell": {"a": 5.333, "c": 3.888}, "sites": [["Mn", "2e", 0, 0.5, 0], ["Mn", "4k", 0.2318, 0.2676, 0.5], ["Ru", "1a", 0, 0, 0], ["Ir", "1c", 0.5, 0.5, 0]], "relaxed_in": "r²SCAN", "starting_structure": "a calculated one from the Alexandria database"}, "ground_state": {"method": "r²SCAN", "program": "dft", "energy_above_hull_meV_per_atom": 5}, "notes_on_the_results": {"notes": ["By their coarse meshes of k-points, the list's energies can be several meV off.", "The crystal's relaxation began in space group P4/mmm with 8 atoms in the primitive cell, and didn't keep that symmetry.", "The magnetic order is undecided, since the lowest states are too close to rank with confidence. One of them has a net moment of 8.0 μB per formula unit, and the values are for another. Spins are opposed in all of the Mn1–Mn2 pairs at 2.62 Å and in all of the Mn2–Mn2 pairs at 2.67 Å.", "This is the lowest state found from 31 collinear starts. The list's distances and energies, per Mn, are from rougher runs with fewer k-points, on one structure from earlier in the search, far from the final one. With the two compared states relaxed and with the full k-points, this state lies 415 meV per Mn below parallel spins. The list leaves out further states, from −325 up.", "By our own fit to the orders' energies, the couplings compete. So a non-collinear order, which this search leaves out, may be lower."]}}